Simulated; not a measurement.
{"material": "amorphous SiO₂/largely crystalline HfO₂ with an oxide layer of 50% Li and 50% P", "family": "dipole layers between amorphous silica and largely crystalline hafnia", "design": {"dopant": "Li", "codopant": "P", "share": 50}, "added_cations_1e14_per_cm2": {"Li": 3.63, "P": 3.63}, "method": "Learned potentials made this structure. NEP89 quenched the two films, and PET-MAD relaxed them, and then, with every mass set to 25 u, melted the middle of the stack at 5000 K, held it at 3200 K for 4.5 ps, cooled it to 1400 K in 9 ps and then to 100 K, and relaxed it. r²SCAN at 500 eV (PAW, Γ point, dipole correction) then relaxed it for up to 12 steps, towards 0.12 eV/Å. Atoms tagged 0 stayed where the potentials put them, and those tagged 2 moved as one body. The undoped stacks' and crystalline oxides' values were calculated beforehand in the DFT code, with the same PAW files. A threshold shift is the vacuum step of a blank, which is the same stack with a layer of HfO₂, less this stack's. In trials with P alone, no chain of bonds joined the silica to the hafnia in 3 of 16 cells. The shift of such a cell is that of two separate faces with the oxide between them, and not of a bonded gate stack.", "check_against_measurements": "This method missed its check: for six elements, differences between mean shifts were 0.32 V off, where 0.25 was allowed and predicting no change gives 0.44. That supports a large change's direction, and not its size. The other quantities are unchecked. No measured shift was compared for Li. No measured shift was compared for P.", "limits": "There is no silicon channel, gate metal or fixed charge, and the layer was put at the interface by hand. The potentials have no explicit long-range electrostatics. PET-MAD's energies favour large dipoles more than r²SCAN's do, so it probably exaggerates differences between layers. The slab's free faces can set its gap. The melt's height is fixed by an assumed volume for each oxide, which the added thickness mostly repeats.", "note": "This is one small glass. Its step scatters from glass to glass by 0.6 to 1.2 V, depending on the layer, so only the mean of many is a prediction. A state's shares are as the DFT code divides it among the atoms, and another division would give other shares.", "zero_of_the_shifts": "The blank only adds HfO₂ to HfO₂, which should shift nothing, yet its vacuum step lies 0.26 ± 0.05 V from that of the stack with no layer, for an unknown cause. So the zero of these shifts is unsure by about that much, and those from the blank were mostly more negative than the measured ones.", "threshold_shift_of_all_cells_V": {"mean": -0.717, "standard_error": 0.1, "cells": 127, "mean_from_the_stack_with_no_layer": -0.445}, "r2SCAN": {"vacuum_step_hafnia_less_silica_eV": -1.414, "slab_gap_eV": 4.235, "highest_filled_state_shares": {"Si": 0.03, "O": 0.96, "Hf": 0.0, "Li": 0.0, "P": 0.0}, "lowest_empty_state_shares": {"Si": 0.0, "O": 0.39, "Hf": 0.61, "Li": 0.0, "P": 0.0}, "threshold_shift_V": 0.166, "largest_force_left_eV_per_angstrom": 0.09, "dopants": {"Li": {"effective_coordination_number": 2.61, "oxygen_bond_angstrom": 1.916, "share_of_its_oxygens_on_Si": 0.0, "share_of_its_oxygens_on_Hf": 0.8}, "P": {"effective_coordination_number": 3.89, "oxygen_bond_angstrom": 1.537, "share_of_its_oxygens_on_Si": 0.13, "share_of_its_oxygens_on_Hf": 0.67}}, "Si_O_Si_bridges": 47, "oxygens_on_one_Si": 3, "O_O_bonds": 0}, "structure_from_the_learned_potentials": {"cell_angstrom": [10.5, 10.5, 29.0], "elements": "Si O O O O O O Si O Si O O Si O Si Si O O O O O O O Si O Si Si Si O Si O O Si O Si O O O Si Si O O O O O O Si Si O O O O O O Si Si O O O O O Si Si O O O O Si O Si O Si Hf O O Hf O O Hf Hf Hf O O Hf O O Hf O O O O O O Hf Hf O O Hf O O O O O O O O Hf O O Hf O O Hf Hf O O Hf O O O O O O Hf O Hf O O O Hf O O O Hf Hf Hf Hf O O O O O Hf Hf O Li O O O O O O O P O P O Li P O Li O P Li", "tags": "11101010101011101001100101010110001111101001011000011100110100110100000121111222111222112121221211121112111222122122121122212111121221212121222211111111111111111111", "positions_angstrom": [[6.858, 3.742, 13.317], [2.25, 10.32, 11.463], [10.442, 2.192, 14.872], [4.388, 4.452, 6.18], [2.494, 7.614, 11.675], [7.135, 4.186, 6.113], [2.1, 2.459, 11.916], [8.097, 5.47, 6.489], [6.594, 2.621, 12.154], [2.338, 1.19, 5.924], [6.306, 1.287, 9.94], [5.652, 2.505, 7.557], [5.512, 7.313, 9.727], [6.948, 6.575, 9.964], [9.032, 4.735, 11.656], [0.326, 8.301, 8.549], [8.097, 8.554, 11.711], [5.387, 7.601, 8.158], [7.51, 8.94, 7.091], [6.529, 10.415, 12.283], [3.813, 5.761, 12.87], [2.685, 3.723, 7.892], [7.8, 0.941, 7.682], [1.322, 3.601, 11.02], [9.202, 10.196, 5.536], [5.991, 1.267, 11.553], [0.176, 9.542, 5.867], [3.191, 6.171, 11.442], [9.549, 5.746, 5.788], [2.986, 1.25, 11.25], [9.449, 6.301, 11.54], [5.148, 8.707, 5.896], [6.307, 1.23, 8.329], [0.181, 9.492, 7.481], [1.653, 8.853, 11.11], [6.022, 5.103, 13.205], [9.537, 8.081, 9.516], [4.298, 6.396, 10.275], [7.366, 5.2, 9.225], [5.132, 10.328, 6.152], [8.379, 4.27, 13.05], [1.743, 5.409, 5.952], [5.978, 4.854, 8.394], [2.185, 4.978, 10.967], [0.517, 6.892, 7.759], [3.276, 1.632, 9.688], [5.159, 6.461, 13.663], [0.481, 6.482, 6.185], [0.49, 7.967, 5.399], [2.345, 2.781, 5.467], [3.814, 0.568, 5.607], [5.639, 8.696, 10.562], [1.583, 8.687, 9.493], [10.394, 3.88, 11.649], [2.765, 4.144, 6.322], [6.256, 7.944, 6.827], [8.052, 4.323, 10.402], [5.96, 7.703, 12.935], [8.501, 5.274, 8.064], [4.419, 1.243, 11.932], [6.557, 0.323, 5.489], [7.849, 10.387, 6.42], [6.529, 8.825, 11.926], [0.164, 8.713, 11.745], [1.267, 0.123, 5.295], [1.057, 2.882, 9.581], [5.297, 0.058, 7.778], [2.272, 2.344, 8.638], [1.971, 1.234, 7.508], [5.749, 4.013, 7.003], [7.004, 6.656, 6.208], [9.403, 7.87, 11.13], [10.009, 2.207, 23.27], [7.204, 2.202, 17.872], [6.426, 6.833, 17.719], [0.298, 5.622, 19.655], [9.97, 7.679, 19.594], [3.611, 3.956, 23.696], [2.169, 7.455, 22.175], [4.76, 5.704, 23.263], [5.58, 2.859, 16.397], [7.497, 9.33, 18.093], [6.596, 2.977, 14.705], [10.007, 5.706, 23.278], [6.009, 5.705, 21.678], [6.051, 0.454, 23.644], [0.747, 2.048, 19.497], [1.872, 3.939, 19.957], [8.86, 7.458, 23.705], [4.137, 5.386, 18.906], [8.863, 0.463, 23.705], [4.477, 1.286, 16.249], [8.86, 3.955, 23.7], [4.758, 9.202, 23.268], [0.78, 9.295, 19.558], [0.759, 9.2, 21.693], [4.766, 7.738, 19.613], [8.592, 3.761, 18.03], [10.172, 2.367, 17.451], [0.802, 3.958, 23.643], [7.291, 7.447, 20.013], [8.21, 6.828, 16.131], [9.844, 3.672, 19.63], [3.287, 9.203, 21.881], [9.055, 5.696, 18.437], [4.032, 4.079, 16.184], [3.112, 7.175, 18.628], [8.538, 2.208, 21.881], [0.803, 0.456, 23.643], [7.424, 7.457, 22.171], [10.082, 0.36, 19.245], [3.611, 7.454, 23.695], [10.01, 9.206, 23.28], [5.946, 5.898, 19.57], [8.537, 9.209, 21.894], [3.283, 5.705, 21.88], [6.002, 2.086, 19.545], [0.766, 2.205, 21.687], [4.852, 0.288, 18.962], [7.195, 0.489, 20.109], [0.757, 5.709, 21.691], [3.29, 2.204, 21.886], [6.052, 3.961, 23.643], [2.92, 3.985, 17.896], [3.612, 0.453, 23.699], [6.121, 9.292, 19.539], [2.248, 2.058, 18.082], [1.835, 7.289, 20.138], [4.689, 2.979, 18.424], [7.425, 0.458, 22.177], [1.952, 0.466, 20.137], [8.536, 5.708, 21.89], [6.051, 7.451, 23.639], [8.615, 7.704, 18.093], [7.422, 3.958, 22.171], [3.294, 0.346, 17.508], [4.758, 2.205, 23.276], [10.16, 9.573, 14.909], [6.012, 2.211, 21.693], [1.437, 0.013, 16.466], [0.801, 7.457, 23.653], [6.012, 9.201, 21.686], [2.173, 3.954, 22.17], [2.174, 0.454, 22.172], [9.527, 4.23, 16.176], [10.136, 0.642, 14.013], [3.928, 7.613, 14.327], [1.527, 5.7, 18.056], [1.719, 8.234, 15.407], [6.957, 4.043, 19.842], [1.437, 3.781, 16.152], [2.456, 9.079, 18.385], [3.916, 9.303, 16.181], [6.86, 6.16, 16.377], [6.936, 4.668, 16.833], [0.628, 9.313, 15.998], [3.39, 6.893, 16.629], [0.406, 5.646, 16.416], [0.056, 3.057, 16.066], [5.837, 6.372, 15.282], [2.844, 3.859, 14.78], [10.439, 8.6, 17.231], [3.311, 8.04, 15.631], [8.391, 0.481, 18.438]]}, "structure_after_r2SCAN": {"cell_angstrom": [10.5, 10.5, 29.0], "elements": "Si O O O O O O Si O Si O O Si O Si Si O O O O O O O Si O Si Si Si O Si O O Si O Si O O O Si Si O O O O O O Si Si O O O O O O Si Si O O O O O Si Si O O O O Si O Si O Si Hf O O Hf O O Hf Hf Hf O O Hf O O Hf O O O O O O Hf Hf O O Hf O O O O O O O O Hf O O Hf O O Hf Hf O O Hf O O O O O O Hf O Hf O O O Hf O O O Hf Hf Hf Hf O O O O O Hf Hf O Li O O O O O O O P O P O Li P O Li O P Li", "tags": "11101010101011101001100101010110001111101001011000011100110100110100000121111222111222112121221211121112111222122122121122212111121221212121222211111111111111111111", "positions_angstrom": [[6.86, 3.879, 13.295], [2.273, 10.312, 11.427], [10.45, 2.52, 14.867], [4.388, 4.452, 6.18], [2.511, 7.616, 11.674], [7.135, 4.186, 6.113], [2.106, 2.448, 11.903], [8.097, 5.47, 6.489], [6.494, 2.76, 12.15], [2.338, 1.19, 5.924], [6.314, 1.353, 9.936], [5.652, 2.505, 7.557], [5.556, 7.357, 9.733], [6.981, 6.597, 9.945], [9.063, 4.766, 11.623], [0.326, 8.301, 8.549], [8.124, 8.602, 11.7], [5.387, 7.601, 8.158], [7.51, 8.94, 7.091], [6.611, 10.527, 12.249], [3.843, 5.849, 12.951], [2.685, 3.723, 7.892], [7.8, 0.941, 7.682], [1.365, 3.614, 11.021], [9.202, 10.196, 5.536], [5.993, 1.36, 11.546], [0.176, 9.542, 5.867], [3.247, 6.192, 11.485], [9.549, 5.746, 5.788], [2.996, 1.245, 11.239], [9.457, 6.334, 11.517], [5.148, 8.707, 5.896], [6.307, 1.23, 8.329], [0.181, 9.492, 7.481], [1.67, 8.848, 11.097], [6.095, 5.286, 13.236], [9.533, 8.11, 9.504], [4.377, 6.435, 10.346], [7.368, 5.206, 9.221], [5.132, 10.328, 6.152], [8.402, 4.304, 13.008], [1.743, 5.409, 5.952], [5.978, 4.854, 8.394], [2.283, 4.962, 11.009], [0.517, 6.892, 7.759], [3.285, 1.64, 9.68], [5.19, 6.633, 13.681], [0.481, 6.482, 6.185], [0.49, 7.967, 5.399], [2.345, 2.781, 5.467], [3.814, 0.568, 5.607], [5.708, 8.77, 10.513], [1.595, 8.662, 9.482], [10.44, 3.94, 11.63], [2.765, 4.144, 6.322], [6.256, 7.944, 6.827], [8.072, 4.334, 10.39], [5.955, 7.854, 12.904], [8.501, 5.274, 8.064], [4.428, 1.232, 11.922], [6.557, 0.323, 5.489], [7.849, 10.387, 6.42], [6.571, 8.938, 11.892], [0.188, 8.71, 11.732], [1.267, 0.123, 5.295], [1.07, 2.902, 9.582], [5.297, 0.058, 7.778], [2.272, 2.344, 8.638], [1.971, 1.234, 7.508], [5.749, 4.013, 7.003], [7.004, 6.656, 6.208], [9.417, 7.901, 11.116], [10.086, 2.516, 23.238], [7.267, 2.502, 17.854], [6.507, 7.136, 17.686], [0.364, 5.944, 19.627], [10.052, 7.995, 19.552], [3.689, 4.264, 23.664], [2.246, 7.763, 22.143], [4.837, 6.012, 23.231], [5.652, 3.137, 16.397], [7.579, 9.63, 18.063], [6.653, 3.143, 14.701], [10.085, 6.015, 23.246], [6.086, 6.014, 21.646], [6.128, 0.762, 23.612], [0.831, 2.355, 19.462], [1.97, 4.238, 19.931], [8.937, 7.766, 23.673], [4.233, 5.695, 18.852], [8.94, 0.772, 23.672], [4.534, 1.587, 16.208], [8.938, 4.263, 23.668], [4.835, 9.51, 23.236], [0.866, 9.607, 19.52], [0.836, 9.508, 21.661], [4.851, 8.035, 19.578], [8.657, 4.073, 18.034], [10.241, 2.681, 17.439], [0.88, 4.266, 23.611], [7.372, 7.758, 19.981], [8.269, 7.121, 16.077], [9.932, 3.985, 19.618], [3.364, 9.512, 21.849], [9.098, 6.008, 18.446], [4.121, 4.374, 16.17], [3.19, 7.474, 18.601], [8.616, 2.516, 21.849], [0.88, 0.765, 23.611], [7.502, 7.765, 22.139], [10.169, 0.665, 19.214], [3.688, 7.763, 23.663], [10.087, 9.514, 23.248], [6.027, 6.204, 19.536], [8.615, 9.517, 21.862], [3.36, 6.013, 21.847], [6.067, 2.372, 19.512], [0.843, 2.514, 21.655], [4.941, 0.576, 18.898], [7.271, 0.786, 20.082], [0.834, 6.018, 21.659], [3.367, 2.512, 21.854], [6.129, 4.27, 23.611], [3.0, 4.278, 17.875], [3.689, 0.761, 23.667], [6.203, 9.594, 19.506], [2.322, 2.355, 18.044], [1.915, 7.594, 20.105], [4.74, 3.268, 18.428], [7.503, 0.766, 22.144], [2.036, 0.775, 20.105], [8.614, 6.016, 21.858], [6.128, 7.76, 23.607], [8.688, 8.007, 18.046], [7.5, 4.266, 22.139], [3.359, 0.643, 17.447], [4.835, 2.513, 23.243], [10.18, 9.916, 14.891], [6.089, 2.52, 21.661], [1.497, 0.309, 16.439], [0.879, 7.765, 23.621], [6.089, 9.509, 21.654], [2.251, 4.263, 22.138], [2.252, 0.762, 22.14], [9.613, 4.569, 16.191], [9.901, 1.005, 14.093], [3.927, 7.826, 14.276], [1.588, 5.994, 18.036], [1.743, 8.553, 15.322], [7.044, 4.344, 19.811], [1.51, 4.073, 16.113], [2.552, 9.382, 18.363], [3.943, 9.602, 16.078], [6.93, 6.448, 16.348], [7.007, 4.961, 16.807], [0.673, 9.629, 15.951], [3.395, 7.212, 16.592], [0.532, 5.945, 16.38], [0.115, 3.376, 16.058], [5.872, 6.641, 15.279], [2.915, 4.234, 14.775], [10.511, 8.897, 17.184], [3.329, 8.331, 15.562], [8.461, 0.778, 18.393]]}, "run_times": ["melt and quench of 2 cells with the learned potential PET-MAD, 64 runs (164 atoms): 2,331 to 5,961 s each on 4 vCPUs (AMD EPYC, Intel Xeon).", "r²SCAN relaxation, 128 runs (164 atoms): 110 to 1,378 s each on 16 vCPUs (AMD EPYC, Intel Xeon).", "HSE06 single point, 4 runs (164 atoms): 411 to 694 s each on 16 vCPUs (AMD EPYC, Intel Xeon)."]}